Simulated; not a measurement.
{"formula": "Fe2RuSi", "space_group": "Pmmm", "property": "magnetic ground state among collinear orders", "method": {"name": "r²SCAN", "program": "dft", "known_error": "On metals of V to Ni other than oxides and halides in our tests, it told rightly whether a magnet has a net moment or is an antiferromagnet in 82 of 96, made strong magnets' net moments 14% too large on average, and gave moments to 13 of 22 that have no magnetic order. Its competing phases and elements may have used any of our builds. Put on one zero, their energies agreed within 0.13 meV per atom in nine of ten, but about one magnetic run in fifty ended in another state."}, "notes": ["The moments are spins alone, and a site's is that within a sphere whose radius is about 0.4 of its atom's shortest bond.", "A label such as Fe1 counts that element's sites, in the structure's order.", "r²SCAN puts the magnetic metals Cr, Fe and Co too low in energy beside many of their compounds, so one that has been made can seem unstable, most of all where that element is among its competing phases.", "Plain r²SCAN's moments in the antiferromagnetic metals that we tested were about right where the measured ones are large, but 1 to 2 μB too high where those are about 2 μB or less. Plain r²SCAN also gives moments, small or large, to many metals that have no magnetic order."], "caution": "Some of these results are doubtful; see the notes after them.", "values": {"magnetic_order": "antiferromagnetic", "kind_of_order_is_decided_in_this_method": true, "net_moment_μB_per_formula_unit": 0.0, "site_moments_μB": {"Fe1": [3.0, -3.0], "Fe2": [2.35, -2.35]}, "list_of_orders": [{"order": "the ground state's order (spins opposed in none of the Fe1–Fe2 pairs at 2.47 Å, none of the Fe1–Fe1 pairs at 2.92 Å and all at 4.17 Å)", "energy_meV_per_magnetic_atom": -25}, {"order": "spins opposed in none of the Fe1–Fe2 pairs at 2.47 Å, none of the Fe1–Fe1 pairs at 2.92 Å and half at 4.17 Å", "energy_meV_per_magnetic_atom": -11.1}, {"order": "parallel spins", "energy_meV_per_magnetic_atom": 0}, {"order": "spins opposed in all of the Fe1–Fe2 pairs at 2.47 Å, none of the Fe1–Fe1 pairs at 2.92 Å and all at 4.17 Å", "energy_meV_per_magnetic_atom": 313}]}, "measured": ["Measured on Fe2RuSi (Fm-3m): saturation moment per atom 1.218 μB (saturation magnetization at 5 K)."], "structure": {"cell": {"a": 2.926, "b": 3.965, "c": 4.169}, "sites": [["Fe", "1a", 0, 0, 0], ["Fe", "1f", 0.5, 0.5, 0], ["Ru", "1d", 0.5, 0, 0.5], ["Si", "1g", 0, 0.5, 0.5]], "relaxed_in": "r²SCAN", "starting_structure": "a calculated one from the Alexandria database"}, "ground_state": {"method": "r²SCAN", "program": "dft", "energy_above_hull_meV_per_atom": 72}, "notes_on_the_results": {"notes": ["By their coarse meshes of k-points, the list's energies can be several meV off.", "Another structure of this formula, one built by analogy in space group F-43m, lies 39 meV per atom below the crystal.", "Spins are parallel out to 3.97 Å, and opposed in all of the Fe1–Fe1 pairs at 4.17 Å and in all of the Fe2–Fe2 pairs at 4.17 Å. The spins form alternating (001) layers, 4.2 Å apart.", "This is the lowest state found from 12 collinear starts. The list's distances and energies, per Fe, are from rougher runs with fewer k-points, on the structure relaxed from parallel spins. With the two compared states relaxed and with the full k-points, this state lies 27 meV per Fe below parallel spins. The list leaves out further states, from +145 up."]}}